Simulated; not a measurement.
{"formula": "Bi2CoMnO6", "space_group": "C2/c", "property": "electronic permittivity and Born charges", "method": {"name": "HSE06 perturbation theory, with the ions held, on the structure from r²SCAN+U (U = 2.3 eV on Co and 1.7 eV on Mn), in its magnetic order", "program": "dft", "known_error": "In our tests of HSE06 on 15 magnetic insulators, beside four in which it gave no value or didn't finish, the electronic permittivity was typically 6% from the measured one, and no crystal's mean error was much over 10%, except in two compounds of Eu, whose values were 20 and 51% too high."}, "notes": ["The structure's stability wasn't tested in HSE06.", "The values leave out spin–orbit coupling.", "The remaining notes are on the crystal's structure and ground state.", "In our tests on oxides, the gap in r²SCAN with a U missed measured ones by 0.5 eV on average, and was about as often too wide as too narrow.", "r²SCAN+U can choose the wrong magnetic order, or give one to a crystal that really has none."], "caution": "Some of these results are doubtful; see the notes after them.", "structure": {"cell": {"a": 9.548, "b": 5.445, "c": 9.645, "beta": 107.98}, "sites": [["Bi", "8f", 0.1328, 0.2183, 0.6251], ["Co", "4e", 0, 0.2428, 0.25], ["Mn", "4c", 0.25, 0.25, 0], ["O", "8f", 0.0921, 0.1922, 0.0808], ["O", "8f", 0.1522, 0.0412, 0.8413], ["O", "8f", 0.1617, 0.4628, 0.3879]], "relaxed_in": "r²SCAN+U (U = 2.3 eV on Co and 1.7 eV on Mn)", "starting_structure": "a calculated one from the Materials Project"}, "values": {"electronic_permittivity": null, "refractive_index": null, "principal_refractive_indices": null, "birefringence": null, "reflectance_below_the_gap": null, "electronic_polarisability_Å3_per_formula_unit": null, "electronic_permittivity_tensor": null, "born_charges_e": null}, "ground_state": {"method": "r²SCAN+U", "program": "dft", "energy_above_hull_meV_per_atom": 22, "magnetic_order": "ferromagnetic"}, "notes_on_the_results": {"notes": ["The numbers that follow are only as calculated, and are too unsure to count as results. The response to a field didn't converge with the k-points of our usual mesh, and a run on a finer one gave no result.", "Electronic permittivity ε∞, with the ions held: 7.01 along b, and from 6.68 to 7.17 in the plane of a and c, with a mean of 6.95. Well below the gap and above the vibrations, the mean gives a refractive index of 2.637, and the birefringence is 0.094.", "Born charges in e, as means over directions: Bi +4.74, Co +2.75 (principal values +2.51, +2.70 and +3.04), Mn +4.29 (principal values +3.13, +4.65 and +5.08), O1 −2.73 (principal values −3.51, −2.72 and −1.97), O2 −2.83 (principal values −4.06, −2.56 and −1.88), O3 −2.70 (principal values −3.45, −2.51 and −2.14).", "Where the gap without exact exchange is narrow or closed, as it is here, HSE06's electronic permittivity can be far off.", "The remaining notes are on the crystal's structure and ground state.", "The crystal's relaxation began in space group C2 with 20 atoms in the primitive cell, and ended within 0.03 Å of the higher symmetry of space group C2/c."]}, "run_times": {"this_property": ["HSE06 single point (20 atoms, 32 k-points, spin-polarised): 5.5 min on 16 vCPUs (AMD EPYC).", "HSE06 DFPT permittivity and Born charges with their ground state (20 atoms, 32 k-points, spin-polarised): 40 min on 32 vCPUs (AMD EPYC).", "PBEsol+U single point, 4 runs (20 atoms, spin-polarised): from 12 s (24 k-points, light settings) to 27 s (48 k-points) on 4 vCPUs, summing to 70 s.", "PBEsol+U single point (20 atoms, 192 k-points, spin-polarised): 15 s on 16 vCPUs (AMD EPYC).", "PBEsol+U search for the lowest filling of the orbitals, 2 runs (20 atoms, 15 k-points, spin-polarised, light settings): 10 s to 1.8 min each on 4 vCPUs.", "PBEsol+U single point with band energies, 3 runs (20 atoms, 192 k-points, spin-polarised): from 19 s (bands at 15 k-points) to 30 s (bands at 162 k-points) on 16 vCPUs (AMD EPYC), summing to 69 s.", "HSE06 DFPT permittivity and Born charges with their ground state, unfinished (20 atoms, 147 k-points, spin-polarised): 11 h on 32 vCPUs (AMD EPYC).", "Together these used 382 vCPU-hours."]}}